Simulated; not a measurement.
{"fragment": "Rh(CH2CHCH2)(CO)2", "formula": "RhC5H5O2", "covered_by": "CH2CHCH2*, 2 in the cell, or 2.0 a nm²", "face": "RhAl(110)", "about": "Part of a network of reactions for the thermal atomic layer deposition of RhAl on itself. The slab was cut from the crystal at rev-vdW-DF2's lattice (a = 2.990 Å), and is 6.4 Å thick, with its lowest 50% of atoms held and Al and Rh outermost. In rev-vdW-DF2 it had the lowest surface energy of 8 endings of 5 low-index faces that aren't polar, each in its smallest cell, at chemical potentials midway between those of the film's equilibria with its two neighbouring solids. In rev-vdW-DF2's tests of this slab with Cl, CO and an adatom, a finer k-mesh than the energies' moved an energy of adsorption by up to 0.04 eV (2.3%), a wider cell (where the site was the same) by 0.009 eV (0.5%), and more held layers by 0.06 eV (3.7%), where the percentages are of those energies' mean size.", "method": "Plane-wave PAW DFT in our DFT code. rev-vdW-DF2 made the structures and vibrations, from starts that learned potentials proposed, and r²SCAN+rVV10, optB88-vdW and RPBE are single points on those structures. optB88-vdW is close kin to rev-vdW-DF2, so their agreement shows little. RPBE has no dispersion, so it binds large fragments too weakly, to the slab and to each other. A star marks what is adsorbed. Energies are electronic, with no zero-point energy unless they say so. PET-MAD ran with D3 dispersion. The slab is Al32Rh32, with its lowest 32 atoms held, in a cell of 1.01 nm² by 25 Å, with a dipole correction. Its k-mesh is 2×2 shifted for structures and 3×3 for energies, which are extrapolated from a Gaussian smearing of 0.2 eV. Each energy had a search for lower electronic states. rev-vdW-DF2's also tested for a magnet, and the other methods have spin only where it found one. In a bond or a structure the slab's atoms are marked (s) and the layer's (l), and z is from the slab's highest atom under the layer alone. Atoms count as bonded within 1.22 times the sum of their covalent radii plus 0.1 Å, and hollows of different stacking aren't told apart. Wavenumbers are with the slab held still, so by the reduced mass the stretch of a bond to one of its atoms is too low, by up to about half where that atom is much the lighter. The layer is held still too, so the stretch of a heavy atom's bond to one of its light atoms can be several times too low. The layer's copies are spectators, and whatever the equation names is added to them. Every structure has that same count, which stay whole on the slab but are arranged anew, and its energy is taken against the layer alone, as its own search arranged it, which needn't be the lowest way. What is added can squeeze the spectators into the rest of a small cell, which can cost more than on a wide face at this coverage. Only a metal atom that is added, bare or in a complex, may bond to spectators, and not if one of its ligands is their like. Any other bond to one counts as another species, and so as another step. Whether such a layer would form, or last at a process's temperature, isn't tested here.", "the_layer_alone_in_rev-vdW-DF2": {"copies_by_their_bonds": {"C to 1 Rh (×3)": 2}}, "known_errors": ["Against 9 binding energies of H, O and small molecules on Ru, Rh and Ir, derived from measurements, the mean absolute error was 0.33 eV (29% of the mean size) in rev-vdW-DF2, 0.49 (43%) in r²SCAN+rVV10, 0.33 (29%) in optB88-vdW and 0.29 (25%) in RPBE. In rev-vdW-DF2, all of them were too strong. RPBE's error is mostly that of NH₃ and two alkanes, which it binds too weakly or not at all. In rev-vdW-DF2, 7 differences between them of over 0.2 eV (0.61 on average) were 25% off, and 100% had the right sign. So rev-vdW-DF2 missed our pass mark (0.2 eV and 25%, with differences under 50% off and 85% right in sign). Trends between faces are barely tested. No measured case had a halogen, a precursor or a large ligand, or was on Mo or a compound.", "In all 26 whole reactions that were checked against tabulated enthalpies (of metal halides, carbonyls and RuO₄), all four methods put the way from the gaseous precursor to the film too far uphill, by a mean 1.6 to 1.9 eV a molecule (47% to 57% of the mean size). Their spread doesn't show this error, and how it's shared among the steps is unknown.", "That check is of clean faces. Among spectators only two values were checked, water's binding among O on Ru and CO's barrier to burning among O on Rh (with 0.44 of a layer, against the measured 0.5), and the mean absolute error was 0.18 eV (20% of the mean size) in rev-vdW-DF2, 0.33 (37%) in r²SCAN+rVV10, 0.18 (21%) in optB88-vdW and 0.27 (30%) in RPBE. These are too few for a pass.", "A lower arrangement may exist. A fragment that is no step's reactant has seldom had such a start.", "Of 161 random states and tops on covered faces, a search twice as long from another seed found one lower by over 0.1 eV for 29 (18%), by 1.12 eV at most, and only a higher one for 25. It found one for 1 of the 2 that had none.", "In 14 random cases with no spin in the narrower cells, VASP's r²SCAN+rVV10 gave the saddles' heights over their two ends within 0.008 eV of this program's on average (1.0% of their mean size), and 0.04 eV at worst."], "search": "The learned potential PET-MAD relaxed 56 starts, and then 48 changes to the lowest. The starts brought the free molecule down onto the layer or into a hole in it, or took its poses from the clean face, so a lower form may lie behind a barrier. Another learned potential relaxed the lowest again. DFT relaxed 5 of the proposed structures.", "reaction": "Rh(CH2CHCH2)(CO)2(g) → Rh(CH2CHCH2)(CO)2*", "its_energy_eV": {"covered": {"rev-vdW-DF2": -2.82, "r²SCAN+rVV10": -3.23, "optB88-vdW": -2.79, "RPBE": -0.71, "range": "2.52 eV, 106% of their mean size (0.44 eV without RPBE)", "signs": "agree"}, "clean": {"rev-vdW-DF2": -2.96, "r²SCAN+rVV10": -3.33, "optB88-vdW": -2.89, "RPBE": -1.47}}, "rise_from_the_clean_face_eV": {"rev-vdW-DF2": 0.14, "r²SCAN+rVV10": 0.1, "optB88-vdW": 0.11, "RPBE": 0.76, "range": "0.66 eV, 238% of their mean size (0.04 eV without RPBE)", "signs": "agree"}, "entrance": "PET-MAD pressed the molecule through the layer onto the slab and lifted it off in several ways, and DFT relaxed only the highest point of the lowest one or two, with the height of its centre held and springs that keep its bonds from stretching far, which can raise it. A point whose layer then moved by over 0.8 Å is passed over, so the easiest way in may be lower. It lay 4.6 Å from the slab, and at -0.18 eV against the free molecule in rev-vdW-DF2. So no clear barrier over the gas was seen, but the potential may hide one further in.", "in_rev-vdW-DF2": {"bonded": "Rh to 2 Al and 2 Rh; C to 1 Rh (×3)", "bonded_on_the_clean_face": "Rh to 1 Al and 2 Rh; C to 1 Rh (×2)", "bonds_to_the_slab_Å": {"Rh1–Al(s)": [2.38, 2.56], "Rh1–Rh(s)": [2.79, 2.81], "C2–Rh(s)": [2.25], "C10–Rh(s)": [2.02], "C12–Rh(s)": [2.06]}, "own_bonds_Å": {"Rh1–C5": 2.33, "C2–C5": 1.48, "Rh1–C7": 2.24, "C5–C7": 1.4, "Rh1–C10": 2.06, "C10–O11": 1.19, "Rh1–C12": 2.03, "C12–O13": 1.19}, "bader_charge_e": -1.28, "bader_charges_e": {"Rh1": -0.38, "C2": -0.14, "C5": -0.08, "C7": -0.11, "C10": 0.78, "O11": -1.14, "C12": 0.78, "O13": -1.13}, "work_function_eV": {"the_layer_alone": 4.18, "with_it": 4.43}, "wavenumbers_cm-1": "60 92 108 114 153 166 186 212 219 236 264 339 356 387 400 407 443 454 479 505 625 744 880 911 963 971 993 1170 1235 1374 1416 1478 1744 1779 2946 2994 3045 3076 3133", "to_the_nearest_spectators_Å": ["O11–H(l) 2.33", "H3–C(l) 2.36"], "structure_Å": "Rh1 0.00 0.00 1.76; C2 -0.25 -3.14 2.18; H3 -0.86 -4.02 2.43; H4 0.74 -3.26 2.64; C5 -0.94 -1.93 2.67; H6 -2.00 -1.85 2.38; C7 -0.51 -1.05 3.67; H8 0.42 -1.26 4.21; H9 -1.24 -0.42 4.18; C10 1.81 -0.96 1.97; O11 2.48 -1.30 2.89; C12 -1.57 1.25 2.04; O13 -2.14 1.73 2.96; Al(s) 1.00 1.49 -0.07; Al(s) -0.83 -1.09 -0.18; Rh(s) 1.87 -1.00 -0.05; Rh(s) -1.63 1.44 -0.01; Rh(s) 0.11 -3.46 -0.02; H(l) 3.41 -3.34 2.24; C(l) -1.62 -6.22 2.07"}, "run_times": ["a search for a fragment's layers with the learned potential PET-MAD (144 atoms): 6,071 s on 16 vCPUs (AMD EPYC).", "anneals by molecular dynamics, and relaxations with a learned potential, and not DFT (80 atoms): 116 s on one shared H100.", "relaxations with a learned potential, and not DFT, 2 runs (80 to 93 atoms): 1 s each on one shared H100.", "rev-vdW-DF2 relaxation of a slab in our DFT code, 9 runs (80 to 93 atoms): 106 to 402 s each on 16 vCPUs (AMD EPYC, Intel Xeon).", "rev-vdW-DF2 single point on a slab in our DFT code, with a search for lower electronic states, 7 runs (80 to 93 atoms): 19 to 588 s each on 16 vCPUs (AMD EPYC, Intel Xeon).", "a search for a fragment's poses with the learned potential PET-MAD (77 atoms): 790 s on 16 vCPUs (AMD EPYC).", "a search for a fragment's poses among spectators with the learned potential PET-MAD (93 atoms): 1,228 s on 16 vCPUs (Intel Xeon).", "r²SCAN+rVV10 single point on a slab in our DFT code, with a search for lower electronic states, 4 runs (80 to 93 atoms): 125 to 399 s each on 16 vCPUs (AMD EPYC, Intel Xeon).", "optB88-vdW single point on a slab in our DFT code, with a search for lower electronic states, 4 runs (80 to 93 atoms): 35 to 50 s each on 16 vCPUs (AMD EPYC).", "RPBE single point on a slab in our DFT code, with a search for lower electronic states, 4 runs (80 to 93 atoms): 27 to 91 s each on 16 vCPUs (AMD EPYC, Intel Xeon).", "rev-vdW-DF2 force constants of an adsorbate by finite differences in our DFT code, 3 runs (93 atoms): 621 to 1,482 s each on 16 vCPUs (Intel Xeon).", "rev-vdW-DF2 relaxation with a molecule's height held in our DFT code, with the learned potential PET-MAD choosing the steps, 2 runs (93 atoms): 174 to 451 s each on 16 vCPUs (Intel Xeon)."]}